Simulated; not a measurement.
{"formula": "ZnPdF6", "space_group": "R-3", "property": "infrared spectrum", "method": {"name": "r²SCAN, from the harmonic vibrations at Γ and the Born charges", "program": "dft", "known_error": "In our tests of r²SCAN on 200 measured infrared and Raman lines of 41 crystals, half of the frequencies were within 1.6% and nine in ten within 7%, soft ones worst, but no intensity was compared with a measurement."}, "notes": ["By symmetry, the optical modes are 3Ag + 3Eg, seen in Raman spectra alone; and 4Au + 4Eu, seen in infrared spectra alone.", "The lines are at their harmonic, transverse frequencies. Stability away from Γ wasn't calculated. Intensities are areas, averaged over directions and for a mole of the formula as it's written. A relative one has the largest as 100, and is null where symmetry forbids the line. Brackets give the direction of the field that is absorbed. Only the main shares of the kinetic energy are given. A line with no motion named may still stretch bonds.", "The remaining notes are on the crystal's structure and ground state.", "In our tests on compounds of Rh, Ir, Pd, Pt or Au with oxygen or a halogen, the gap in r²SCAN was typically 30 to 50% narrower than HSE06's, which may itself be too wide."], "structure": {"cell": {"a": 4.954, "c": 13.646}, "sites": [["Zn", "3a", 0, 0, 0], ["Pd", "3b", 0, 0, 0.5], ["F", "18f", 0.0102, 0.3594, 0.2485]], "relaxed_in": "r²SCAN", "starting_structure": "a measured one from the Crystallography Open Database"}, "values": {"infrared_active_lines": 8, "strongest_line_cm-1": 575, "its_intensity_km_per_mol": 999, "total_intensity_km_per_mol": 2052, "highest_polar_longitudinal_frequency_cm-1": 646, "lines": [{"frequency_cm-1": 144, "symmetry": "Eg", "relative_intensity": null, "raman_active": true, "kinetic_energy": "F 100%"}, {"frequency_cm-1": 177, "symmetry": "Au (∥ c)", "relative_intensity": 13, "raman_active": false, "kinetic_energy": "Zn 59%, F 37%"}, {"frequency_cm-1": 178, "symmetry": "Eu (⊥ c)", "relative_intensity": 17, "raman_active": false, "kinetic_energy": "Zn 55%, F 37%"}, {"frequency_cm-1": 223, "symmetry": "Eu (⊥ c)", "relative_intensity": 2, "raman_active": false, "kinetic_energy": "F 77%"}, {"frequency_cm-1": 226, "symmetry": "Ag", "relative_intensity": null, "raman_active": true, "kinetic_energy": "F 100%"}, {"frequency_cm-1": 253, "symmetry": "Ag", "relative_intensity": null, "raman_active": true, "kinetic_energy": "F 100%"}, {"frequency_cm-1": 269, "symmetry": "Au (∥ c)", "relative_intensity": 0, "raman_active": false, "kinetic_energy": "F 78%, Pd 22%"}, {"frequency_cm-1": 270, "symmetry": "Eg", "relative_intensity": null, "raman_active": true, "kinetic_energy": "F 100%"}, {"frequency_cm-1": 335, "symmetry": "Au (∥ c)", "relative_intensity": 4, "raman_active": false, "kinetic_energy": "F 73%, Zn 18%", "motion": "stretches Zn–F"}, {"frequency_cm-1": 350, "symmetry": "Eu (⊥ c)", "relative_intensity": 12, "raman_active": false, "kinetic_energy": "F 71%, Pd 18%", "motion": "stretches Zn–F"}, {"frequency_cm-1": 538, "symmetry": "Eg", "relative_intensity": null, "raman_active": true, "kinetic_energy": "F 100%", "motion": "stretches Pd–F"}, {"frequency_cm-1": 575, "symmetry": "Eu (⊥ c)", "relative_intensity": 100, "raman_active": false, "kinetic_energy": "F 75%, Pd 25%", "motion": "stretches Pd–F"}, {"frequency_cm-1": 576, "symmetry": "Au (∥ c)", "relative_intensity": 57, "raman_active": false, "kinetic_energy": "F 72%, Pd 28%", "motion": "stretches Pd–F"}, {"frequency_cm-1": 582, "symmetry": "Ag", "relative_intensity": null, "raman_active": true, "kinetic_energy": "F 100%", "motion": "stretches Pd–F and Zn–F"}]}, "ground_state": {"method": "r²SCAN", "program": "dft", "energy_above_hull_meV_per_atom": 0, "magnetic_order": "none"}, "notes_on_the_results": {"notes": ["The Born charges, as means over directions and each element's atoms, are 2.77 for Zn, 3.14 for Pd and −0.98 for F."]}, "run_times": {"this_property": ["r²SCAN DFPT Γ-point phonons, permittivity and Born charges with their ground state (8 atoms, 196 k-points, 196-point k-mesh for the density and further k-points of its own for the field's response): 17 s on 16 vCPUs (AMD EPYC)."]}}